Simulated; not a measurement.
{"formula": "MnPd2Cu", "space_group": "Fm-3m", "property": "orbital make-up of the electronic states", "method": {"name": "r²SCAN, with Löwdin's projections of the states", "program": "our DFT code", "known_error": "In our tests on 61 crystals, our DFT code and VASP agreed within 0.05 eV on a centre and 1 point on a share nine times in ten, but another choice of orbitals often changes a share by 10 to 60% of itself, and typically moves a centre by 0.1 eV, or by 0.3 for an early metal's d and 0.7 for a metal's p."}, "notes": ["Our DFT code projects the states on free atoms' orbitals, made orthogonal by Löwdin's method, and our own script averages over energy, so counts and shares are approximate.", "A shell's centre is the mean energy of the middle 80% of its filled states, over all its element's atoms, and its marks are the means around their 10% and 90% points. Its count includes its share of the bonds, so a formally empty shell has one too.", "Energies are from the Fermi level, and states are counted down to −12 eV. A shell may have gaps between its marks, so its centre is a mean and needn't be a level. Weight in a distant band can pull a mark far out, and the centre too.", "Densities of states are of both spins, and are converged to about 5%, except beside narrow peaks and in dips. Those at the Fermi level are averaged over about 0.1 eV, so beside a steep edge they take in its tail.", "The remaining notes are on the crystal's structure and ground state.", "r²SCAN can give a metal moments that are too large, or that the real one lacks, and can choose the wrong order."], "caution": "Some of these results are doubtful; see the notes after them.", "values": {"filled_shells": {"Mn 3d": {"electrons_per_atom": 5.4, "centre_eV": -3.09, "lower_mark_eV": -4.9, "upper_mark_eV": -1.3}, "Pd 4d": {"electrons_per_atom": 9.5, "centre_eV": -3.14, "lower_mark_eV": -4.9, "upper_mark_eV": -1.3}, "Cu 3d": {"electrons_per_atom": 9.8, "centre_eV": -2.24, "lower_mark_eV": -4.0, "upper_mark_eV": -1.2}}, "states_at_the_fermi_level_per_eV_per_atom": 0.2, "mean_states_per_eV_per_atom_in_ranges_from_the_fermi_level": {"−1.5 to 0 eV": 1.01, "−0.3 to 0 eV": 0.22, "0 to 0.3 eV": 0.2, "0 to 1.5 eV": 0.38}, "shares_at_the_fermi_level_percent": {"Mn 3d": 21, "Pd 4d": 17, "Cu 3d": 10, "the rest": 51}, "states_at_the_fermi_level_per_eV_per_atom_of_its_element": {"Mn 3d": 0.17, "Pd 4d": 0.069, "Cu 3d": 0.078}}, "structure": {"cell": {"a": 6.08}, "sites": [["Mn", "4a", 0, 0, 0], ["Pd", "8c", 0.25, 0.25, 0.25], ["Cu", "4b", 0.5, 0.5, 0.5]], "relaxed_in": "r²SCAN", "starting_structure": "a calculated one from the Open Quantum Materials Database"}, "ground_state": {"method": "r²SCAN", "program": "our DFT code", "energy_above_hull_meV_per_atom": 14, "magnetic_order": "ferromagnetic"}, "notes_on_the_results": {"notes": ["Within 1.5 eV of the Fermi level the density of states, per eV and atom and averaged over about 0.1 eV, is highest (2.63) at −1.30 eV. It stays above half of that from −2.53 to −0.98 eV, which reaches beyond those 1.5 eV. Within 1.5 eV of the Fermi level it is lowest (0.20) at +0.15 eV.", "The rest of the states lies in shells that aren't named, such as most elements' outer s, or in no orbital, as between the atoms. At the Fermi level it is so large that the named shells are a poor description. Most metals' empty p shells aren't projected on, so their neighbours' counts and shares take in part of that weight.", "The remaining notes are on the crystal's structure and ground state.", "The crystal lies 14 meV per atom above another structure of this formula, one from OQMD in space group P4/mmm."]}, "run_times": {"this_property": ["Our DFT code, r²SCAN single point with density of states (4 atoms, 10×10×10 k-mesh, 19×19×19 k-mesh for the density of states, spin-polarised): 18 s on 4 vCPUs (AMD EPYC)."]}}